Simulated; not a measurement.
{"formula": "Cs3Hg2PdF9", "space_group": "P-3m1", "property": "effective masses", "method": {"name": "r²SCAN without spin–orbit coupling or phonons, as the bare bands' conductivity masses, averaged over each edge's carriers at 300 K", "program": "The DFT code and BoltzTraP2 26.3.1", "known_error": "We have no test on magnets, whose masses depend strongly on the functional."}, "notes": ["A carrier's mass is the harmonic mean over directions.", "The distance to the next band is the least at one k-point, among the states within 0.1 eV of the edge.", "The masses are averaged over magnetic domains.", "Spin–orbit coupling on its heavy atoms can change the masses markedly.", "The moments are held in their order, which a real crystal may have lost at 300 K. Another order, even of nearly the same energy, can halve or double a heavy mass.", "The remaining notes are on the crystal's structure and ground state.", "r²SCAN can choose the wrong magnetic order, or give one to a crystal that really has none."], "caution": "Some of these results are doubtful; see the notes after them.", "values": {"electron_mass_mₑ": 0.47, "electron_masses_by_direction_mₑ": {"in the ab plane": 0.45, "along c": 0.55}, "electron_density_of_states_mass_mₑ": 0.46, "effective_density_of_conduction_states_at_300_K_per_cm3": 7.9e+18, "distance_to_the_next_conduction_band_of_its_spin_eV": 0.27, "hole_mass_mₑ": 1.1, "hole_masses_by_direction_mₑ": {"in the ab plane": 1.1, "along c": 1.3}, "hole_density_of_states_mass_mₑ": 2.3, "effective_density_of_valence_states_at_300_K_per_cm3": 8.8e+19, "distance_to_the_next_valence_band_of_its_spin_eV": 0.28}, "structure": {"cell": {"a": 6.385, "c": 7.826}, "sites": [["Cs", "1a", 0, 0, 0], ["Cs", "2d", "1/3", "2/3", 0.3344], ["Hg", "2d", "1/3", "2/3", 0.826], ["Pd", "1b", 0, 0, 0.5], ["F", "3e", 0.5, 0, 0], ["F", "6i", 0.1615, 0.8385, 0.66]], "relaxed_in": "r²SCAN", "starting_structure": "a calculated one from the Alexandria database"}, "ground_state": {"method": "r²SCAN", "program": "dft", "energy_above_hull_meV_per_atom": 7, "magnetic_order": "antiferromagnetic"}, "notes_on_the_results": {"notes": ["The gap of these bands, 1.21 eV, is well under HSE06's, 2.55, so their edges may be other states than the real ones, or have other shapes.", "The magnetic cell is twice as large as the crystal's primitive cell. That folds the bands, so the next band can be the same one, brought from another wavevector.", "The remaining notes are on the crystal's structure and ground state.", "A non-collinear magnetic order, of which none was calculated, is likely to be lower.", "Without a U, the gap in r²SCAN of a compound with moments on an open d shell can be several times too narrow."]}, "run_times": {"this_property": ["r²SCAN single point with band energies, 6 runs (30 atoms, 72 k-points, spin-polarised): from 21 s (bands at 35 k-points) to 4.7 min (bands at 320 k-points) on 16 vCPUs, summing to 13 min.", "BoltzTraP2, band interpolation and Boltzmann transport (30 atoms, 8 bands, 499 irreducible k-points): 3 s on 4 vCPUs (AMD EPYC).", "Together these used 3.4 vCPU-hours."]}}